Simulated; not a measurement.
{"formula": "TiV2Te6", "space_group": "P-1", "property": "band gap", "method": {"name": "HSE06, without phonons or spin–orbit coupling", "program": "dft", "known_error": "In our tests HSE06 left no gap in two magnets that are measured to have one of about 1 eV or more."}, "notes": ["The calculation keeps the crystal's symmetry, so it could miss a gap that needs orbitals or charges to order, or atoms to pair.", "The remaining notes are on the crystal's structure and ground state.", "r²SCAN+rVV10 can give a metal moments that are too large, or that the real one lacks, and can choose the wrong order."], "values": {"band_gap_eV": 0.0}, "structure": {"cell": {"a": 7.238, "b": 7.385, "c": 9.723, "alpha": 101.13, "beta": 95.23, "gamma": 104.81}, "sites": [["Ti", "2i", 0.0003, 0.2514, 0.0021], ["V", "2i", 0.0026, 0.0719, 0.3459], ["V", "2i", 0.0052, 0.6045, 0.348], ["Te", "2i", 0.2361, 0.374, 0.2569], ["Te", "2i", 0.2455, 0.7088, 0.5888], ["Te", "2i", 0.2467, 0.0416, 0.9121], ["Te", "2i", 0.2473, 0.5378, 0.9112], ["Te", "2i", 0.2517, 0.8762, 0.2513], ["Te", "2i", 0.2605, 0.2106, 0.583]], "relaxed_in": "r²SCAN+rVV10", "starting_structure": "a calculated one from the Alexandria database"}, "ground_state": {"method": "r²SCAN+rVV10", "program": "dft", "energy_above_hull_meV_per_atom": 69, "band_gap_eV": 0.0, "band_gap_with_spin_orbit_eV": 0.0, "magnetic_order": "ferromagnetic"}, "notes_on_the_results": {"notes": ["Neither spin has a gap at the Fermi level in HSE06.", "The remaining notes are on the crystal's structure and ground state.", "The crystal's relaxation began in space group C2/m with 9 atoms in the primitive cell, and didn't keep that symmetry."]}, "run_times": {"this_property": ["HSE06 single point with band energies, 2 runs (18 atoms, 36 k-points, bands at 13 k-points, spin-polarised): 4.0 to 4.4 min each on 32 vCPUs (AMD EPYC).", "PBEsol+U single point, 6 runs (18 atoms, 6 k-points, spin-polarised): 17 to 28 s each on 4 vCPUs (AMD EPYC), summing to 2.4 min.", "PBEsol+U search for the lowest filling of the orbitals (18 atoms, 6 k-points, spin-polarised, light settings): 5.5 min on 4 vCPUs (AMD EPYC).", "Together these used 5.0 vCPU-hours."]}}